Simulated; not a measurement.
{"formula": "Cs2Sb2Se5", "space_group": "P-1", "property": "Mössbauer parameters", "of": {"nucleus": "121Sb"}, "method": {"name": "r²SCAN+rVV10", "program": "dft", "known_error": "In our tests its isomer shifts missed 16 measured ones by 0.5 mm/s on average, and its quadrupole couplings missed 83 measured ones of various elements, three of them Sb's, by 10% in the median."}, "notes": ["The parameters are for atoms at rest. Velocities are for the γ ray of 37.13 keV. The coupling is eQVzz, for the ground level's tabulated quadrupole moment Q of −543 mb (Stone, IAEA, INDC(NDS)-0833, 2021).", "The isomer shift is against InSb, from the density at the nucleus by a straight line that is fitted to the measured shifts of 16 sites. In our tests that line put InSb itself at +0.47 mm/s, and not at zero. How well it ranks similar crystals hasn't been tested.", "Spin–orbit coupling is left out, which can move the gradients at and beside Sb. In our tests it moved some heavy elements' by next to nothing, and Bi's in Bi₂Se₃ by over half.", "The remaining notes are on the crystal's structure and ground state.", "Without spin–orbit coupling, a narrow gap in r²SCAN+rVV10 of a compound of Sb, Te, Hg or Tl can be too wide as well as too narrow."], "structure": {"cell": {"a": 6.247, "b": 7.302, "c": 7.735, "alpha": 72.4, "beta": 71.15, "gamma": 85.97}, "sites": [["Cs", "2i", 0.4137, 0.1858, 0.1718], ["Sb", "2i", 0.1159, 0.3022, 0.6744], ["Se", "1a", 0, 0, 0], ["Se", "2i", 0.1002, 0.5743, 0.8329], ["Se", "2i", 0.2807, 0.6609, 0.3614]], "relaxed_in": "r²SCAN+rVV10", "starting_structure": "a calculated one from the Alexandria database"}, "values": {"sites": {"Sb": {"isomer_shift_mm_per_s": -4.11, "quadrupole_coupling_mm_per_s": 8.61, "Vzz_1e21_V_per_m2": -19.6, "asymmetry": 0.44, "Vzz_axis": "at 44° to its shortest bond (to Se)"}}}, "ground_state": {"method": "r²SCAN+rVV10", "program": "dft", "energy_above_hull_meV_per_atom": 74, "magnetic_order": "none"}, "notes_on_the_results": {"notes": ["By Löwdin's projections, Sb's valence shell holds 1.78 s and 2.58 p electrons, of which the p orbital along the axis of Vzz holds 0.98 electrons, and the two across it 0.80 each on average. These counts move charge from anions to cations, so they compare only between sites with like neighbours, and to about 0.03 electron. In our tests an imbalance of under 0.2 electron followed the gradient poorly. In a few test crystals an s electron was worth about −19 mm/s of shift, and a p electron +1."]}, "run_times": {"this_property": ["r²SCAN+rVV10 single point with electric field gradients (9 atoms, 150 k-points): 20 s on 16 vCPUs (Intel Xeon).", "r²SCAN+rVV10 single point (9 atoms, 150 k-points): 12 s on 16 vCPUs (AMD EPYC).", "Together these used 8.5 vCPU-minutes."]}}